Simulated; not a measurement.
{"property": "XPS core-level shifts at a defect", "host": "monoclinic ZrO₂", "formula": "ZrO2", "space_group": "P2_1/c", "defect": "C on a site of O next to La on a site of Zr", "symbol": "C_O–La_Zr(-1)", "charge": -1, "series": ["Core-level shifts of C in monoclinic ZrO₂", "Core-level shifts of the host's atoms around a guest on a site of O next to La on a site of Zr in monoclinic ZrO₂"], "method": "Every value is calculated by DFT, and not measured, in the plane-wave PAW program VASP 6.6.1. The cell has 144 sites, on a lattice from r²SCAN in our DFT code, with one mean-value k-point, a cutoff of 410 eV and the PAW files C, La, O and Zr_sv. The start is the lowest state of this charge in an earlier search of many sites, shapes and spins, in r²SCAN and HSE06. Its relaxation is in the meta-GGA r²SCAN, as a closed shell. That state's bonds, charges and core levels are used to choose at most three atoms, within 5.5 Å of the defect. On that structure, r²SCAN, the screened hybrid HSE06 and the GGA PBEsol give each one's binding energy as the difference of two total energies (ΔSCF), without and with a whole core hole. Its electron leaves the cell, the valence electrons relax, and the atoms and the other core electrons are held. The hole has no spin, and there is no spin–orbit coupling. Such an energy holds a constant of the PAW file, so only its shift is given, from a reference in the same supercell. Our own code aligns each cell with the perfect one by its far atoms' core levels, and takes out the potential of a charged defect's images, as Kumagai and Oba's point charges (Phys. Rev. B 89, 195205) in the crystal's calculated static permittivity. Bader charges are from critic2, with the smooth valence density summed in the whole density's basins, so they can differ from all-electron ones. The warm-ups start from neutral atoms' density, which in a charged cell draws a harmless warning from VASP's mixer (BRMIX).", "definitions": "A positive shift is to a higher binding energy. It's that between two peaks of one sample, with one Fermi level, in the limit of few defects. A defect that moves the Fermi level also moves all the peaks together, which isn't counted. A charged defect's own potential is counted, with no screening by free carriers or by a nearby defect of the other sign. The initial-state part is from the Kohn–Sham core level in the ground state, and the screening part is the rest, which is negative where the electrons screen the hole better than at the reference. The final state is the one that an SCF with a closed shell reached, and there are no satellites, widths or intensities. Few atoms lie beside a dilute defect, so a shift doesn't show that its peak could be seen. A small v is a vacancy.", "lab_check": "This method missed its lab check, whose mark was a mean miss of 25%. On 36 shifts of a host's atom with one or two known bonds changed, r²SCAN's mean miss was 0.63 eV, or 56% of the measured shifts' mean size (59% in HSE06 and 52% in PBEsol). Of the 34 that were measured at 0.3 eV or more, it gave 33 the right sign and 1 almost no shift, but it gave the smaller shift of Si–H in silicon the wrong sign. All are lines of O, C, Si, Ge or As, so no metal's line was checked, and none was measured at a lone defect in a bulk crystal. They are of the same bond at a surface, at an interface or in a film, where its strain, screening and charge differ. Our shift was too large in 13 of the 14 where our defect was charged (mostly O–H), and too small in 15 of the 22 where it was neutral. On 6 shifts between two forms of a guest, mostly in heavily doped or implanted samples, r²SCAN's mean miss was 2.55 eV (89%), with every sign right. Most of that miss is from two shifts in SiO₂ between forms of opposite charge, which it made about 2.5 times too large.", "known_error": "In our tests in r²SCAN, a cell about twice as large moved 35 shifts at 16 charged defects by a mean 0.02 eV (1.5% of their mean size) and at most 0.08, and 12 shifts at 6 neutral ones by a mean 0.04 eV (6%) and at most 0.15, at a deep defect in silicon. A cutoff of 600 eV with harder PAW files for the light elements moved 20 shifts by a mean 0.01 eV (0.7%). Like atoms' core levels in the perfect cells differ by up to 0.04 eV, and mostly by under 0.01, so a shift of under 0.1 eV means little. Searching 61 defects again, with three times the random moves, found a lower state at 7 of their 183 stable charges (4%).", "notes": ["La's own line isn't given, as charge that falls into its 4f shell splits that line."], "lines": [{"line": "C 1s", "atom": "C1", "which": "the defect's own C", "neighbours_in_r²SCAN": "1 O at 1.54 Å, 3 Zr at 2.10 to 2.37 Å and 1 La at 2.48 Å", "Bader_charge_in_r²SCAN_e": -0.98, "against": "the line of C_i(+4) in the same crystal", "note": "With the hole in the reference the lowest empty level lies only 0.03 eV in r²SCAN and 0.03 eV in PBEsol above the highest filled one, at this k-point. So some charge may have fallen towards that hole, or another final state may lie close by, and this shift is less sure.", "shift_eV": {"r²SCAN": -9.58, "HSE06": -10.0, "PBEsol": -8.77}, "agreement_between_methods": "The three methods agree on the sign. They span 1.23 eV, or 13% of their mean size.", "parts_in_r²SCAN_eV": {"initial_state": -8.25, "screening": -1.33}, "alignment_and_images_included_in_r²SCAN_eV": -0.8, "reference_sites_in_r²SCAN": [{"neighbours": "3 O at 1.28 to 1.29 Å and 3 Zr at 2.48 to 2.87 Å", "Bader_charge_e": 2.27}]}, {"line": "O 1s", "atom": "O7", "which": "the O whose bonds the defect changes most, or one of several such, which is on or near a site of its own, 2.3 Å from the nearest part of the defect", "neighbours_in_r²SCAN": "2 Zr at 1.99 to 2.10 Å and 1 La at 2.32 Å", "Bader_charge_in_r²SCAN_e": -1.29, "against": "the line of O on the same kind of site in the perfect crystal", "shift_eV": {"r²SCAN": -0.59, "HSE06": -0.63, "PBEsol": -0.56}, "shift_from_the_mean_line_of_all_its_sites_eV": {"r²SCAN": -0.82, "HSE06": -0.88, "PBEsol": -0.79}, "agreement_between_methods": "The three methods agree on the sign. They span 0.07 eV, or 12% of their mean size.", "parts_in_r²SCAN_eV": {"initial_state": -0.58, "screening": -0.01}, "alignment_and_images_included_in_r²SCAN_eV": -0.08, "reference_sites_in_r²SCAN": [{"share": 0.5, "neighbours": "4 Zr at 2.15 to 2.27 Å", "Bader_charge_e": -1.36, "shift_from_the_mean_eV": 0.22}, {"is_this_atom's": true, "share": 0.5, "neighbours": "3 Zr at 2.05 to 2.16 Å", "Bader_charge_e": -1.3, "shift_from_the_mean_eV": -0.22}]}, {"line": "Zr 3d", "atom": "Zr4", "which": "the Zr whose bonds the defect changes most, or one of several such, which is on or near a site of its own, 2.1 Å from the nearest part of the defect", "neighbours_in_r²SCAN": "6 O at 2.04 to 2.40 Å and 1 C at 2.10 Å", "Bader_charge_in_r²SCAN_e": 2.47, "against": "the line of Zr in the perfect crystal", "shift_eV": {"r²SCAN": -1.32, "HSE06": -1.39, "PBEsol": -1.22}, "agreement_between_methods": "The three methods agree on the sign. They span 0.17 eV, or 13% of their mean size.", "parts_in_r²SCAN_eV": {"initial_state": -1.03, "screening": -0.29}, "alignment_and_images_included_in_r²SCAN_eV": -0.08, "reference_sites_in_r²SCAN": [{"neighbours": "7 O at 2.05 to 2.27 Å", "Bader_charge_e": 2.66}]}], "structure_in_r²SCAN": {"shape": "One C lies 0.76 Å from a 4-fold site of O, with 1 O at 1.54 Å, 3 Zr at 2.10 to 2.37 Å and 1 La at 2.48 Å. One La lies on a 7-fold site of Zr, with 6 O at 2.26 to 2.48 Å and 1 C at 2.48 Å. Those two atoms are 2.48 Å apart. The site of O that holds C is of kind 1 of 2, which has 4 Zr at 2.15 to 2.27 Å in the perfect crystal.", "largest_force_eV_per_Å": 0.03, "triplet_above_the_closed_shell_at_this_structure_and_k_point_eV": 2.24, "nearest_and_most_shifted_atoms": {"columns": "atom, x, y and z (Å from the defect's middle), Bader charge (e), and initial-state shift (eV; C 1s, O 1s and Zr 3d) from its own site in the perfect crystal, or for one of the defect's own atoms from its reference", "rows": ["C1 -0.652 -0.733 -0.760 -0.98 -8.25", "La2 0.652 0.733 0.760 +2.09 –", "O3 -1.959 -1.189 -1.438 -1.18 +1.20", "Zr4 -1.663 -1.835 0.712 +2.47 -1.03", "Zr5 -1.089 0.676 -2.302 +2.50 -0.92", "O6 2.602 -0.267 1.320 -1.29 -0.42", "O7 1.907 2.584 0.162 -1.29 -0.58", "Zr8 1.011 -2.124 -1.709 +2.58 -0.30", "O9 -0.526 -0.782 2.260 -1.34 -0.25", "O10 -0.997 2.076 1.971 -1.35 -0.44", "O11 -0.492 2.153 -0.887 -1.35 -0.45", "O12 1.478 1.563 2.945 -1.29 -0.42", "O13 -0.476 -3.401 -0.659 -1.34 -0.35", "O14 0.499 -0.621 -3.218 -1.36 -0.27", "O15 -2.821 -0.234 1.286 -1.30 -0.25", "O16 1.826 -2.762 0.215 -1.31 -0.16"]}, "references": {"C_i(+4)": "One C lies between the sites, with 3 O at 1.28 to 1.29 Å and 3 Zr at 2.48 to 2.87 Å."}, "primitive_cell_Å": ["5.1534 0.0000 -0.0098", "0.0000 5.2249 0.0000", "-0.8617 0.0000 5.2606"], "supercell_matrix": [[-1, -2, -1], [1, -2, 1], [-2, 1, 1]], "nearest_image_Å": 12.5}, "run_times": ["r²SCAN relaxation in VASP, with core levels and a triplet's single point, 2 runs (144 to 145 atoms): 816 to 2,777 s each on 16 vCPUs (AMD EPYC).", "r²SCAN relaxation of the perfect cell in VASP, with core levels and Bader charges (144 atoms): 405 s on 16 vCPUs (AMD EPYC).", "r²SCAN single point in VASP, and its Bader charges in critic2, 3 runs (144 to 145 atoms): 268 to 344 s each on 16 vCPUs (AMD EPYC).", "r²SCAN single points without a core hole and with each, in VASP, from a semilocal warm-up, 4 runs (144 to 145 atoms): 577 to 881 s each on 16 vCPUs (AMD EPYC, Intel Xeon).", "HSE06 single point without a core hole, in VASP, from a semilocal warm-up, 3 runs (144 to 145 atoms): 1,351 to 1,874 s each on 16 vCPUs (AMD EPYC).", "HSE06 single point with a core hole, in VASP, from a semilocal warm-up, 7 runs (144 to 145 atoms): 1,145 to 1,936 s each on 16 vCPUs (AMD EPYC, Intel Xeon).", "PBEsol single points without a core hole and with each, in VASP, from a semilocal warm-up, 4 runs (144 to 145 atoms): 239 to 819 s each on 16 vCPUs (AMD EPYC, Intel Xeon).", "PBEsol single point without a core hole, in VASP, from a semilocal warm-up (144 atoms): 140 s on 16 vCPUs (AMD EPYC)."]}